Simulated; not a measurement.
{"formula": "In2Ti2O7", "space_group": "C2/m", "property": "dielectric response", "method": {"name": "r²SCAN perturbation theory, at 0 K", "program": "dft", "known_error": "In our tests against measurements, in r²SCAN, electronic permittivities under 5, in transition metals' compounds, were typically 10% off (4 crystals), and static ones under 20 were 4% off (85, mostly measured at room temperature)."}, "notes": ["The indices and the reflectance, at normal incidence, hold well below the gap and above the vibrations, and the polarisability is by Clausius and Mossotti's relation. A single permittivity is a mean over directions, and the single index and the reflectance follow from the mean electronic permittivity. The principal indices are listed lowest first, and the birefringence is their spread.", "Tensors have x along a and y in the plane of a and b, and a Born tensor is that of the atom at its site's listed position, with a row for each direction of the field. An element's sites are numbered in the structure's order.", "The listed frequencies are harmonic, at Γ and transverse, with each degenerate set given once. Stability away from Γ wasn't calculated.", "The remaining notes are on the crystal's structure and ground state.", "In a wide-gap oxide of Ti, V, Nb, Ta, Mo or W, the gap in r²SCAN is typically 0 to 15% below the measured edge of absorption, by our tests."], "caution": "Some of these results are doubtful; see the notes after them.", "structure": {"cell": {"a": 6.493, "b": 9.064, "c": 5.208, "beta": 100.72}, "sites": [["In", "4g", 0, 0.3117, 0], ["Ti", "4i", 0.2501, 0, 0.3994], ["O", "2c", 0, 0, 0.5], ["O", "4i", 0.429, 0, 0.7271], ["O", "8j", 0.2322, 0.1699, 0.2062]], "relaxed_in": "r²SCAN", "starting_structure": "a calculated one, made by putting other elements into a structure from the Materials Project or the Crystallography Open Database and relaxing it with the learned potential PET-OMat"}, "values": {"static_permittivity": 13.3, "electronic_permittivity": 4.18, "ionic_permittivity": 9.08, "refractive_index": 2.04, "principal_refractive_indices": [2.011, 2.016, 2.105], "birefringence": 0.093, "reflectance_below_the_gap": 0.118, "electronic_polarisability_Å3_per_formula_unit": 18.5, "static_permittivity_tensor": [[17.1, 0, -2.5], [0, 11.1, 0], [-2.5, 0, 11.6]], "electronic_permittivity_tensor": [[4.39, 0, -0.12], [0, 4.07, 0], [-0.12, 0, 4.09]], "born_charges_e": [{"site": "In", "mean": 3.63, "tensor": [[3.53, 0, -0.09], [0, 3.63, 0], [-0.06, 0, 3.72]]}, {"site": "Ti", "mean": 4.69, "tensor": [[5.49, 0, -0.36], [0, 4.24, 0], [-0.35, 0, 4.34]]}, {"site": "O1", "mean": -2.73, "tensor": [[-5.96, 0, 1.55], [0, -0.87, 0], [1.72, 0, -1.37]]}, {"site": "O2", "mean": -2.4, "tensor": [[-2.42, 0, -0.88], [0, -1.57, 0], [-0.65, 0, -3.22]]}, {"site": "O3", "mean": -2.27, "tensor": [[-1.81, 0, 0.28], [0.13, -2.94, 1.42], [0.1, 1.38, -2.08]]}], "infrared_active_frequencies_cm-1": [140, 144, 163, 189, 245, 258, 300, 330, 361, 421, 512, 572, 629, 643, 881], "permittivity_that_each_adds": [0.81, 0.83, 0.35, 0.28, 2.11, 0.37, 0.13, 0.63, 0.02, 0.86, 0.37, 0.58, 0.81, 0.72, 0.2], "other_optical_frequencies_cm-1": [108, 126, 157, 181, 267, 306, 322, 338, 368, 387, 458, 491, 682, 746, 802], "highest_polar_longitudinal_frequency_cm-1": 979}, "ground_state": {"method": "r²SCAN", "program": "dft", "energy_above_hull_meV_per_atom": 33, "magnetic_order": "none"}, "notes_on_the_results": {"notes": ["The k-mesh may be coarse for the vibrations. It wasn't refined further, since a small error in their forces would change the static permittivity by under 4%.", "Of the 9.08 that the ions add to the mean permittivity, 2.11 comes from the vibration at 245 cm⁻¹ (kinetic energy 68% O and 31% In), 0.86 from that at 421 cm⁻¹ (89% O) and 0.83 from that at 144 cm⁻¹ (90% O). The lowest vibration that adds 0.1 or more is at 140 cm⁻¹ (87% O and 10% In), and adds 0.81. The polar vibrations' mean frequency, weighted by what each adds and taken over inverse squares, is 237 cm⁻¹.", "The lowest optical vibration's kinetic energy is 72% O and 24% Ti, and the highest one's 96% O.", "The structure's symmetry forbids piezoelectricity."]}, "run_times": {"this_property": ["r²SCAN DFPT Γ-point phonons, permittivity and Born charges with their ground state (11 atoms, 64 k-points, further k-points of its own for the field's response): 20 s on 16 vCPUs (AMD EPYC)."]}}